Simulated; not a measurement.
{"formula": "CaTiW(PO4)3", "space_group": "Cc", "property": "refractive index and optical absorption", "method": {"name": "r²SCAN+U by independent particles, moved to HSE06's gap, without excitons, local fields, phonons or spin–orbit coupling", "program": "dft", "known_error": "We have no test on magnets, and in our tests on 54 other crystals with direct gaps over 1.2 eV, it missed the refractive index measured below the gap by 3% on average."}, "notes": ["In a magnet one shift for all transitions is crude, and those within an ion's own shell, which colour many such crystals, are missing. If p, d or f levels of W form a band edge, spin–orbit coupling mixes them, which can brighten a weak or forbidden transition, though not one that parity forbids, and can shrink the spread between polarisations.", "Spin–orbit coupling, which is left out, may change the gap and this spectrum.", "The onsets share the error of HSE06's gap. In our tests on 44 magnetic insulators of 3d metals, HSE06 missed the measured gap, mostly an edge of absorption, by 0.7 eV on average, and was usually too wide.", "Coordinates of k are in the reciprocal axes of the conventional cell.", "The remaining notes are on the crystal's structure and ground state.", "The gap in r²SCAN+U may be too narrow, but a U on Mo or W can also open a gap in a crystal that is really a metal.", "The magnetic orders were compared without spin–orbit coupling, which is strong on W, and can change which is lowest.", "r²SCAN+U can choose the wrong magnetic order, or give one to a crystal that really has none.", "A U can give moments to a compound with one d electron that really has none, as it does the metal SrVO₃, and VO₂, whose ions really pair.", "With a U, an order of the d orbitals can distort a crystal far more than it really does."], "caution": "Some of these results are doubtful; see the notes after them.", "structure": {"cell": {"a": 15.053, "b": 8.765, "c": 8.854, "beta": 124.63}, "sites": [["Ca", "4a", 0, 0.2485, 0], ["Ti", "4a", 0.1433, 0.2498, 0.4282], ["W", "4a", 0.3526, 0.2509, 0.0554], ["P", "4a", 0.1001, 0.3974, 0.7359], ["P", "4a", 0.2472, 0.0411, 0.2368], ["P", "4a", 0.3925, 0.3969, 0.7395], ["O", "4a", 0.0095, 0.3211, 0.7445], ["O", "4a", 0.09, 0.3532, 0.5621], ["O", "4a", 0.0896, 0.4291, 0.2385], ["O", "4a", 0.1665, 0.1447, 0.2403], ["O", "4a", 0.1863, 0.0536, 0.5635], ["O", "4a", 0.2057, 0.3424, 0.9113], ["O", "4a", 0.288, 0.3462, 0.5667], ["O", "4a", 0.3168, 0.0521, 0.9122], ["O", "4a", 0.3305, 0.1484, 0.2365], ["O", "4a", 0.4011, 0.3578, 0.9175], ["O", "4a", 0.4043, 0.4272, 0.2475], ["O", "4a", 0.4857, 0.3254, 0.7409]], "relaxed_in": "r²SCAN+U (U = 1.4 eV on Ti and 3 eV on W)", "starting_structure": "a calculated one from the Alexandria database"}, "values": {"refractive_index_at_long_wavelengths": 1.78, "electronic_permittivity": 3.17, "refractive_index_at_589_nm": 1.9, "refractive_index_at_589_nm_by_polarisation": {"along b": 1.85, "at 14° from a": 1.89, "at 20° from c": 1.96}, "birefringence_at_long_wavelengths": 0.07, "birefringence_at_589_nm": 0.113, "abbe_number": null, "onset_of_direct_absorption_at_1_per_μm_eV": 2.07, "onset_above_band_gap_eV": 0.34, "onset_of_direct_absorption_at_10_per_μm_eV": 4.48, "direct_absorption_at_589_nm_per_μm": 1.8, "efficiency_of_an_ideal_solar_cell_0.5_μm_thick_by_direct_absorption_percent": 10.6}, "ground_state": {"method": "r²SCAN+U", "program": "dft", "energy_above_hull_meV_per_atom": 14, "magnetic_order": "ferrimagnetic", "kind_of_order_is_decided_in_this_method": false}, "notes_on_the_results": {"notes": ["Every transition is moved down by 0.06 eV, which makes the least direct gap 1.82 eV, as in HSE06. The band gap in HSE06 is 1.73 eV, and without a phonon or the flip of a spin nothing is absorbed between the two.", "The transition across r²SCAN+U's least direct gap, at the zone-boundary point k = (1, 0, 0), is forbidden or nearly so: its Kane energy 2|p|²/m is under 0.01 eV. No transition at that point up to 3.0 eV higher has a mean Kane energy of 1 eV.", "Some polarisation reaches 1 per μm at 1.99 eV, and at 2.09 eV all of them do, a spread of 0.10 eV. The first polarisation lies at 11° from c and the last nearly perpendicular to the bc plane, 71° apart.", "Up to 9 eV, the mean ε₂, smoothed by 0.1 eV, has peaks of 0.32 at 2.2 eV, 0.33 at 2.8 eV and 1.7 at 5.9 eV.", "Light of 589 nm lies above the direct gap, so the index there is the real part of a complex one, which we haven't tested and which can change fast with the wavelength. The mean index doesn't rise from 656 nm to 486, where it is 1.85 and 1.82, so it has no Abbe number.", "Sunlight (AM1.5G) offers 21.6 mA/cm² above the band gap of 1.73 eV, of which a film 500 nm thick on a mirror, with no reflection at its front, absorbs 8.2 by direct transitions. With only the radiative loss of a perfect absorber with that gap, a film's efficiency would be 10.6%.", "HSE06 can hold up moments and open a false gap in a compound of a 4d or 5d metal that is really a metal, as many ruthenates and molybdates are.", "The remaining notes are on the crystal's structure and ground state.", "The crystal's relaxation began in space group R3c with 36 atoms in the primitive cell, and didn't keep that symmetry.", "The lowest calculated mixture of competing phases rests on the fitted energy of W, with which that metal's compounds are usually off by 0.1 eV for each of its atoms, and seldom by over 0.3. Alloys and other metal-rich compounds of W are left out in r²SCAN+U, and one of them might lower the mixture.", "The magnetic order is undecided, since the lowest states are too close to rank with confidence.", "The gap depends on the order: in r²SCAN+U and on the same k-points, another state, with opposed spins and no net moment, has a gap that is 0.08 eV wider."]}, "run_times": {"this_property": ["HSE06 single point with band energies (36 atoms, 16 k-points, bands at 4 k-points, spin-polarised): 2.1 min on 16 vCPUs (AMD EPYC).", "r²SCAN+U single point with independent-particle optics (36 atoms, 96 k-points, 48-point k-mesh for the optics, 259 bands, k·p interpolation between the k-points, spin-polarised): 2.8 min on 16 vCPUs (AMD EPYC).", "r²SCAN+U single point with independent-particle optics (36 atoms, 96 k-points, 1 k-point for the optics, 81 empty bands, spin-polarised): 4.1 min on 16 vCPUs (AMD EPYC).", "Together these used 2.4 vCPU-hours."]}}